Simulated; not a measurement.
{"formula": "Nb2CuP", "space_group": "P2_1/m", "property": "orbital make-up of the electronic states", "method": {"name": "r²SCAN, with Löwdin's projections of the states", "program": "our DFT code", "known_error": "In our tests on 61 crystals, our DFT code and VASP agreed within 0.05 eV on a centre and 1 point on a share nine times in ten, but another choice of orbitals often changes a share by 10 to 60% of itself, and typically moves a centre by 0.1 eV, or by 0.3 for an early metal's d and 0.7 for a metal's p."}, "notes": ["Our DFT code projects the states on free atoms' orbitals, made orthogonal by Löwdin's method, and our own script averages over energy, so counts and shares are approximate.", "A shell's centre is the mean energy of the middle 80% of its filled states, over all its element's atoms, and its marks are the means around their 10% and 90% points. Its count includes its share of the bonds, so a formally empty shell has one too.", "Energies are from the Fermi level, and states are counted down to −12 eV, or −17 for Nb 4d and P 3p. A shell may have gaps between its marks, so its centre is a mean and needn't be a level. Weight in a distant band can pull a mark far out, and the centre too.", "Densities of states are of both spins, and are converged to about 5%, except beside narrow peaks and in dips. Those at the Fermi level are averaged over about 0.1 eV, so beside a steep edge they take in its tail.", "The rest of the states lies in shells that aren't named, such as most elements' outer s, or in no orbital, as between the atoms. Most metals' empty p shells aren't projected on, so their neighbours' counts and shares take in part of that weight."], "values": {"filled_shells": {"Nb 4d": {"electrons_per_atom": 4.4, "centre_eV": -2.7, "lower_mark_eV": -6.5, "upper_mark_eV": -0.7}, "Cu 3d": {"electrons_per_atom": 9.5, "centre_eV": -4.23, "lower_mark_eV": -5.6, "upper_mark_eV": -2.6}, "P 3p": {"electrons_per_atom": 3.7, "centre_eV": -5.27, "lower_mark_eV": -7.2, "upper_mark_eV": -2.4}}, "states_at_the_fermi_level_per_eV_per_atom": 0.31, "mean_states_per_eV_per_atom_in_ranges_from_the_fermi_level": {"−1.5 to 0 eV": 0.55, "−0.3 to 0 eV": 0.31, "0 to 0.3 eV": 0.33, "0 to 1.5 eV": 0.52}, "shares_at_the_fermi_level_percent": {"Nb 4d": 86, "Cu 3d": 7, "P 3p": 3, "the rest": 5}, "states_at_the_fermi_level_per_eV_per_atom_of_its_element": {"Nb 4d": 0.53, "Cu 3d": 0.082, "P 3p": 0.032}}, "structure": {"cell": {"a": 5.05, "b": 3.549, "c": 6.997, "beta": 110.04}, "sites": [["Nb", "2e", 0.1892, 0.25, 0.4286], ["Nb", "2e", 0.1986, 0.25, 0.9203], ["Cu", "2e", 0.6486, 0.25, 0.7845], ["P", "2e", 0.6433, 0.25, 0.2851]], "relaxed_in": "r²SCAN", "starting_structure": "a calculated one from the Alexandria database"}, "ground_state": {"method": "r²SCAN", "program": "our DFT code", "energy_above_hull_meV_per_atom": 71, "magnetic_order": "none"}, "notes_on_the_results": {"notes": ["Within 1.5 eV of the Fermi level the density of states, per eV and atom and averaged over about 0.1 eV, is highest (0.89) at −1.30 eV. Within 1.5 eV of the Fermi level it is lowest (0.29) at −0.10 eV."]}, "run_times": {"this_property": ["Our DFT code, r²SCAN single point with density of states (8 atoms, 480 k-points, 2,660-point k-mesh for the density of states): 35 s on 16 vCPUs (Intel Xeon)."]}}